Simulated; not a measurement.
{"formula": "AgTa3S6", "space_group": "P6_3/mcm", "property": "electric field gradients and quadrupole couplings", "method": {"name": "r²SCAN", "program": "dft", "known_error": "In our tests on 74 crystals, 83 quadrupole couplings of various elements lay typically 10% from the measured ones, and within 25% four times in five, though small ones can be far off."}, "notes": ["The gradients are for atoms at rest. Vzz is the tensor's principal value of largest size. A coupling is the size of eQVzz/h, for the isotope's tabulated quadrupole moment Q (Stone, IAEA, INDC(NDS)-0833, 2021). A site's number counts its element's sites in the structure's order.", "Spin–orbit coupling is left out, which can move the gradients at and beside Ta. In our tests it moved some heavy elements' by next to nothing, and Bi's in Bi₂Se₃ by over half."], "caution": "Some of these results are doubtful; see the notes after them.", "values": {"sites": {"Ag": {"Vzz_1e21_V_per_m2": -2.17, "asymmetry": 0.0}, "Ta1": {"Vzz_1e21_V_per_m2": -5.12, "asymmetry": 0.0, "isotope": "181Ta", "quadrupole_coupling_size_MHz": 392, "highest_NQR_line_MHz": 84.1}, "Ta2": {"Vzz_1e21_V_per_m2": -10.6, "asymmetry": 0.0, "isotope": "181Ta", "quadrupole_coupling_size_MHz": 810, "highest_NQR_line_MHz": 174}, "S": {"Vzz_1e21_V_per_m2": -3.0, "asymmetry": 0.86, "Vzz_axis": "at 59° to its shortest bond (to Ta)", "isotope": "33S", "quadrupole_coupling_size_MHz": 5.04, "highest_NQR_line_MHz": 2.81}}}, "structure": {"cell": {"a": 5.819, "c": 13.523}, "sites": [["Ag", "2b", 0, 0, 0], ["Ta", "2a", 0, 0, 0.25], ["Ta", "4c", "1/3", "2/3", 0.25], ["S", "12k", 0.3379, 0, 0.1361]], "relaxed_in": "r²SCAN", "starting_structure": "a guess, made by putting other elements into another crystal's structure, and relaxing or resizing it with learned potentials"}, "ground_state": {"method": "r²SCAN", "program": "dft", "energy_above_hull_meV_per_atom": 8, "magnetic_order": "none"}, "notes_on_the_results": {"notes": ["By Löwdin's projections, S's p orbital along the axis of Vzz holds 1.58 electrons, and the two across it 1.48 each on average. These counts move charge from anions to cations, so they compare only between sites with like neighbours, and to about 0.03 electron. In our tests an imbalance of under 0.2 electron followed the gradient poorly.", "At Ag, Ta1 and Ta2, a coarser mesh of k-points may change the gradient by up to a quarter, or by 0.04 × 10²¹ V/m² where it is small.", "Where the asymmetry is near 1, Vzz's sign and axis say little."]}, "run_times": {"this_property": ["r²SCAN single point with electric field gradients, 2 runs (20 atoms): 10 s (605 k-points) and 11 s (324 k-points) on 16 vCPUs (AMD EPYC).", "r²SCAN single point (20 atoms, 324 k-points): 16 s on 16 vCPUs (AMD EPYC).", "Together these used 9.9 vCPU-minutes."]}}